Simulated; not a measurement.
{"fragment": "EtCp", "formula": "C7H9", "abbreviations": {"EtCp": "ethylcyclopentadienyl, C7H9"}, "face": "IrAl(110)", "about": "Part of a network of reactions for the thermal atomic layer deposition of IrAl on itself. The slab was cut from the crystal at rev-vdW-DF2's lattice (a = 3.006 Å), and is 6.5 Å thick, with its lowest 50% of atoms held and Al and Ir outermost. In rev-vdW-DF2 it had the lowest surface energy, by only 1 to 3%, of 8 endings of 5 low-index faces that aren't polar, each in its smallest cell, at chemical potentials midway between those of the film's equilibria with its two neighbouring solids. In rev-vdW-DF2's tests of this slab with Cl, CO and an adatom, a finer k-mesh than the energies' moved an energy of adsorption by up to 0.04 eV (2.2%), a wider cell (where the site was the same) by 0.02 eV (1.0%), and more held layers by 0.08 eV (4.1%), where the percentages are of those energies' mean size.", "method": "Plane-wave PAW DFT. rev-vdW-DF2 made the structures and vibrations, from starts that learned potentials proposed, and r²SCAN+rVV10, optB88-vdW and RPBE are single points on those structures. optB88-vdW is close kin to rev-vdW-DF2, so their agreement shows little, and RPBE has no dispersion, so it binds large fragments too weakly. A star marks what is adsorbed. Each fragment is alone in its cell on a clean face, where a film that grows is crowded and rough. Energies are electronic, with no zero-point energy unless they say so. The slab is Al32Ir32, with its lowest 32 atoms held, in a cell of 1.02 nm² by 25 Å, with a dipole correction. Its k-mesh is 2×2 shifted for structures and 3×3 for energies, which are extrapolated from a Gaussian smearing of 0.2 eV. Each energy had a search for lower electronic states. rev-vdW-DF2's also tested for a magnet, and the other methods have spin only where it found one. Free molecules and solids were relaxed in rev-vdW-DF2 too, in cells and meshes of their own, and each method has one cutoff for them and the slab. Atoms count as bonded within 1.22 times the sum of their covalent radii plus 0.1 Å, and hollows of different stacking aren't told apart. Wavenumbers are with the slab held still, so by the reduced mass the stretch of a bond to one of its atoms is too low, by up to about half where that atom is much the lighter.", "search": "The learned potential PET-MAD relaxed 112 starts, which were made by docking it at random sites. It then tried 96 changes to the lowest. Another learned potential relaxed 144 more starts. DFT relaxed 5 of the proposed structures.", "known_errors": ["Against 9 binding energies of H, O and small molecules on Ru, Rh and Ir, derived from measurements, the mean absolute error was 0.33 eV (29% of the mean size) in rev-vdW-DF2, 0.49 (43%) in r²SCAN+rVV10, 0.33 (29%) in optB88-vdW and 0.29 (25%) in RPBE. In rev-vdW-DF2, all of them were too strong. RPBE's error is mostly that of NH₃ and two alkanes, which it binds too weakly or not at all. In rev-vdW-DF2, 7 differences between them of over 0.2 eV (0.61 on average) were 25% off, and 100% had the right sign. So rev-vdW-DF2 missed our pass mark (0.2 eV and 25%, with differences under 50% off and 85% right in sign). Trends between faces are barely tested. No measured case had a halogen, a precursor or a large ligand, or was on Mo or a compound.", "A random 75 early fragments were searched again, about three times as hard and from another seed. In rev-vdW-DF2 that found a state over 0.1 eV lower (3% of a mean formation energy) in 6 of them, by at most 0.8 eV. The larger ones among them had had about 50 to 65 starts on PET-MAD, where later ones have 112."], "first_starts_that_became_something_else_on_PET-MAD": {"cyclo[C(CH2CH3)CCHCHCH]* + H*": 2}, "formation_energy_eV": {"reaction": "7 CH4(g) → (EtCp)* + 9.5 H2(g)", "rev-vdW-DF2": 5.65, "r²SCAN+rVV10": 6.37, "optB88-vdW": 5.73, "RPBE": 7.92, "range": "2.27 eV, 35% of their mean size (0.72 eV without RPBE)", "signs": "agree"}, "in_rev-vdW-DF2": {"bonded": "C to 1 Ir (×3)", "bonds_to_the_slab_Å": {"C11–Ir(s)": [2.21], "C13–Ir(s)": [2.27], "C15–Ir(s)": [2.31]}, "own_bonds_Å": {"C1–C5": 1.52, "C5–C8": 1.49, "C8–C9": 1.38, "C9–C11": 1.48, "C11–C13": 1.5, "C8–C15": 1.48, "C13–C15": 1.44}, "bader_charge_e": -0.37, "bader_charges_e": {"C1": 0.03, "C5": 0.03, "C8": -0.1, "C9": -0.14, "C11": -0.1, "C13": -0.15, "C15": -0.12}, "work_function_eV": {"clean": 5.22, "with_it": 4.39}, "d_band_centre_of_the_bonded_atoms_when_clean_eV": -1.69, "largest_move_of_a_slab_atom_Å": 0.19, "wavenumbers_cm-1": "46 70 101 132 142 195 233 280 303 370 424 563 608 615 748 764 813 832 856 872 914 940 978 992 1036 1051 1052 1141 1208 1232 1245 1284 1313 1343 1362 1380 1441 1452 1510 2653 2924 2928 2991 3012 3020 3032 3084 3107", "poses_and_their_eV_above_it_on_the_structures_mesh": [["C to 1 Ir (×3)", 0.0], ["C to 1 Ir (×3)", 0.02], ["C to 1 Al; C to 1 Ir (×4)", 0.09]], "structure_Å": "C1 0.00 0.00 3.64; H2 0.47 -0.94 3.96; H3 -0.07 0.66 4.51; H4 0.67 0.47 2.90; C5 -1.37 -0.27 3.03; H6 -1.24 -0.96 2.15; H7 -2.02 -0.82 3.72; C8 -2.09 0.95 2.56; C9 -1.60 2.24 2.44; H10 -0.57 2.54 2.67; C11 -2.64 3.18 1.99; H12 -2.70 4.13 2.53; C13 -3.88 2.35 1.93; H14 -4.84 2.76 2.27; C15 -3.52 0.98 2.18; H16 -4.22 0.23 2.55; Ir(s) -2.34 3.69 -0.14; Ir(s) -4.02 1.28 -0.06"}, "run_times": ["a search for a fragment's poses with the learned potential PET-MAD (80 atoms): 659 s on 16 vCPUs (Intel Xeon).", "relaxations with a learned potential, and not DFT (80 atoms): 8 s on one shared H100.", "rev-vdW-DF2 relaxation of a slab, 6 runs (64 to 80 atoms): 18 to 389 s each on 16 vCPUs (AMD EPYC, Intel Xeon).", "rev-vdW-DF2 single point on a slab, with a search for lower electronic states, 3 runs (64 to 80 atoms): 13 to 188 s each on 16 vCPUs (AMD EPYC).", "r²SCAN+rVV10 single point on a slab, with a search for lower electronic states, 2 runs (64 to 80 atoms): 79 to 166 s each on 16 vCPUs (AMD EPYC, Intel Xeon).", "optB88-vdW single point on a slab, with a search for lower electronic states, 2 runs (64 to 80 atoms): 30 to 122 s each on 16 vCPUs (AMD EPYC, Intel Xeon).", "RPBE single point on a slab, with a search for lower electronic states, 2 runs (64 to 80 atoms): 19 to 31 s each on 16 vCPUs (AMD EPYC).", "rev-vdW-DF2 force constants of an adsorbate by finite differences in the DFT code, 3 runs (80 atoms): 356 to 1,213 s each on 16 vCPUs (AMD EPYC, Intel Xeon)."]}